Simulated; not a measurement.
{"formula": "TlInThCl6", "space_group": "P-31c", "property": "relaxed structure and formation energy", "method": {"name": "r²SCAN+rVV10", "program": "our DFT code"}, "notes": ["A learned potential took the relaxation's first steps, and DFT finished it. No distortion of lower symmetry was looked for, except any that an order of spins or orbitals brings, so the crystal may be unstable against one.", "The values with spin–orbit coupling rest on a further run, with no atom moved. All the others leave it out. In our tests on ThN and ThTe, the coupling raised the formation energy by 0.01 eV per atom in our DFT code, but by 0.06 and 0.03 in VASP.", "The hull is built from a list of measured and predicted phases of these elements, in the same method. Most of those were relaxed by a learned potential and then loosely by DFT, which in a few left the potential's cell as it was.", "In our tests the cohesive energies of Th to Cm missed by up to 1 eV per atom.", "Without spin–orbit coupling, which lowers free atoms of Tl, Pb, Bi and Po, the cohesive energy is too high.", "The formation energy is relative to hcp Tl, fcc In, fcc Th and Cl₂ molecules.", "Our list of phases has no other structure of this formula, so none was compared.", "Thorium has no stable isotope, so this crystal is radioactive.", "Without spin–orbit coupling, the gap in r²SCAN+rVV10 of a halide of Tl or Pb is typically about 10% too narrow.", "With spin–orbit coupling a gap in r²SCAN+rVV10 is usually too narrow, so it needn't be nearer the real one than the gap without."], "values": {"formation_energy_eV_per_atom": -1.878, "energy_above_hull_meV_per_atom": 86, "cohesive_energy_eV_per_atom": 4.01, "band_gap_eV": 3.71, "gap_is_direct": true, "least_direct_gap_eV": 3.71, "density_g_per_cm3": 4.09, "volume_Å3_per_atom": 34.43, "magnetic_order": "none", "formation_energy_with_spin_orbit_eV_per_atom": -1.854, "band_gap_with_spin_orbit_eV": 3.57, "least_direct_gap_with_spin_orbit_eV": 3.57, "dimensions_of_bonding": 3, "is_polar": false, "nearest_neighbours_Å": {"Th–Cl": 2.69, "In–Cl": 3.15, "Tl–Cl": 3.18}, "neighbours": {"Tl": "6 Cl at 3.18 Å [TlCl₆ octahedron, angles 79 to 101°]", "In": "6 Cl at 3.15 Å [InCl₆ octahedron, angles 72 to 100°]", "Th": "6 Cl at 2.69 Å [ThCl₆ octahedron]", "Cl": "1 Th at 2.69 Å, 1 In at 3.15 Å and 1 Tl at 3.18 Å"}, "lowest_mixture_of_other_formulas": [{"formula": "In2ThCl6", "space_group": "C2/c", "share_of_atoms": 0.5, "formation_energy_eV_per_atom": -1.902, "structure_is_by_analogy": true}, {"formula": "Tl2ThCl6", "space_group": "C2/c", "share_of_atoms": 0.5, "formation_energy_eV_per_atom": -2.025, "structure_is_by_analogy": true}], "energy_above_that_mixture_meV_per_atom": 86}, "structure": {"cell": {"a": 7.817, "c": 11.712}, "sites": [["Tl", "2b", 0, 0, 0], ["In", "2c", "1/3", "2/3", 0.25], ["Th", "2d", "2/3", "1/3", 0.25], ["Cl", "12i", 0.0441, 0.382, 0.6231]], "relaxed_in": "r²SCAN+rVV10", "before_relaxation": {"source": "a calculated one from the Alexandria database", "space_group": "P-31c", "cell": {"a": 7.855, "c": 12.797}, "sites": [["Tl", "2b", 0, 0, 0], ["In", "2c", "1/3", "2/3", 0.25], ["Th", "2d", "2/3", "1/3", 0.25], ["Cl", "12i", 0.0476, 0.3835, 0.6315]]}}, "notes_on_the_results": {"notes": ["Through its 6 Cl, Tl shares corners with 6 In and 6 Th. Through its 6 Cl, In shares edges with 3 Th, and corners with 6 Tl. Through its 6 Cl, Th shares edges with 3 In, and corners with 6 Tl.", "No moments survive from a start with parallel spins.", "The band gap is direct, at Γ."], "on_the_method": {"known_error": "On compounds with a large volume per atom in our tests, it missed measured formation enthalpies by 0.06 eV per atom and volumes by 1.7% on average. Its competing phases and elements may have used any of our builds. Put on one zero, their energies agreed within 0.13 meV per atom in nine of ten, but about one magnetic run in fifty ended in another state."}}, "run_times": {"relaxation_and_ground_state": ["The learned potential PET-MAD, first guess at the structure, which DFT may not use (18 atoms): 14 s on 4 vCPUs (AMD EPYC).", "Our DFT code, r²SCAN+rVV10 single point, 2 runs (18 atoms): 18 s (18 k-points, spin-polarised) and 19 s (12 k-points) on 4 vCPUs.", "Our DFT code, r²SCAN+rVV10 relaxation, 2 runs (18 atoms): 10 s (81 k-points, 2 steps) and 28 s (18 k-points, 6 steps) on 16 vCPUs.", "Our DFT code, r²SCAN+rVV10 single point with band energies (18 atoms, 18 k-points, bands at 32 k-points): 8 s on 16 vCPUs (AMD EPYC).", "Our DFT code, r²SCAN+rVV10 single point with band energies (18 atoms, 18 k-points, bands at 3 k-points): 24 s on 4 vCPUs (Intel Xeon).", "Our DFT code, r²SCAN+rVV10+SOC single point with band energies, 2 runs (18 atoms, 12 k-points): 12 s (bands at 7 k-points) and 14 s (with a search for the band edges over many further k-points) on 16 vCPUs (AMD EPYC).", "Together these used 24 vCPU-minutes."]}}